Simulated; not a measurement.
{"material": "amorphous Al₀.₉Ho₀.₁O₁.₅ on Si", "family": "amorphous insulators on silicon, germanium and other cubic channels", "design": {"channel": "Si", "host": "Al", "guest": "Ho", "share": 0.1, "nitrogen": 0}, "what": "one periodic stack of amorphous Al₀.₉Ho₀.₁O₁.₅ and Si(001), with two interfaces", "formula": "Al47Ho5O94Si88", "method": "A stack is periodic, with two abrupt interfaces on Si(001), and has no native oxide, interlayer, hydrogen or fixed charge. The insulator has just enough extra anions to take the electrons of the faces' cut bonds. The insulator was melted and quenched between the faces by the learned potential PET-MAD, with every mass set to 25 u, under restraints that keep the channel whole, its back bonds free of anions, the anions apart and the film unpolarised. Then r²SCAN relaxed it for up to about eight steps at one k-point, with the channel's inner planes held, and lined up the two sides by the potentials at their atoms. The insulator's edges are medians over 6 cells of the glass alone, which PET-MAD quenched and r²SCAN relaxed. They are from PBE0 with 1/ε∞ of exact exchange, in one snapshot of PET-MAD's zero-point and 300 K vibrations. The channel's edges are HSE06's at r²SCAN's lattice, with the valence edge raised as spin–orbit coupling raises r²SCAN's. The code is our DFT code, but for the channel's lattice and spin–orbit shift and the glass's ε∞, which are VASP's.", "check_against_measurements": {"summary": "This method failed its check, against internal photoemission from one group on 12 channels and photoemission from seven groups on silicon. Between channels, a change in the insulator's conduction edge over the channel's valence edge was 0.68 eV off (root mean square), where 0.5 was allowed and predicting no change gives 0.70. A change of insulator was 0.69 eV off for electrons, against 0.64, and 0.87 for holes, against 0.92. Without silica, both were about twice as far off as predicting no change. Against internal photoemission, the conduction edges of insulators other than silica lay 0.5 eV too low on silicon, on average, and 0.5 eV too high on germanium. Barriers for holes were 0.7 eV too high on average, and Al₂O₃'s and HfO₂'s on silicon 0.9 to 2.3 eV too high. Nine of the alloy channels weren't compared, SiGe among them. The channel's gap, which the barrier for electrons subtracts, is unchecked, as are the density, the permittivity and the bonds.", "properties": {}}, "known_limit": "Where our DFT code holds a lanthanide's 4f shell in the core, it uses pslibrary's PAW files with an added f projector. That projector was set by agreement with VASP, so a repeat in VASP isn't wholly independent.", "caveats": ["The potential feels no long-range field, and it sets where the ions near the interface end up, and so the interface's dipole. Melting eight pairs again in r²SCAN moved their mean barriers by up to 0.7 eV, and the standard errors leave that out.", "A stack has a gap if r²SCAN gives it over 0.3 eV at its one k-point. The others are averaged in, and the mean is unsound if they are the majority.", "The learned potential treated Ho as Y. DFT has Ho with its 4f shell in the core, so the edges leave out any 4f levels.", "By our own rule, a cell is partly crystallised if its cations' strongest Bragg peak is over half a perfect crystal's. Glassy ones have 0.15 to 0.4 of it, and some lie between.", "The hybrid's gaps of these glasses can miss those of real films by about 2 eV either way. Silica's is 9.9 eV against a measured 8.9 (Afanas'ev and Stesmans, 2000)."], "why_null": "On silicon, melts by this potential put the conduction edges of Al₂O₃, AlN and ZrO₂ 0.9 to 1.7 eV below those from internal photoemission, so such melts' barriers are left null where the cations are mostly Al or mostly Zr.", "against_photoemission": "This very pair wasn't compared. In the check's Al₂O₃ on Si, the insulator's conduction edge over the channel's valence edge is 1.37 eV below the median of 4 series of measurements (whose values span 0.6 eV), and the barrier for holes is 1.87 eV above the median of 6 series of measurements (whose values span 1.0 eV). This design may miss by another amount.", "this_stack": {"electron_barrier_ev": null, "hole_barrier_ev": null, "r2scan_gap_at_one_k_point_ev": 0.234}, "mean_of_all_stacks": {"electron_barrier_ev": null, "hole_barrier_ev": null, "percent_with_a_gap": 80.0}, "partly_crystallised": false, "strongest_bragg_peak_of_the_cations": 0.209, "mean_atom_of_the_channel_faces": {"bonds_to_insulator_anions": 1.938, "bonds_to_insulator_cations": 0.0, "bonds_along_the_face": 0.125, "share_with_under_four_bonds": 0.0}, "largest_force_left_ev_angstrom": 0.572, "quench_ps": 13.8, "structure_from_learned_potential": {"lattice_angstrom": [[10.88, 0.0, 0.0], [0.0, 10.88, 0.0], [0.0, 0.0, 30.994]], "sites_fractional": [["Si", 0.9663, 0.0014, 0.4594], ["Si", 0.2747, 0.2831, 0.4343], ["Si", 0.0312, 0.5175, 0.4431], ["Si", 0.2254, 0.7292, 0.4401], ["Si", 0.5346, 0.0069, 0.4449], ["Si", 0.7281, 0.2247, 0.4427], ["Si", 0.4893, 0.499, 0.4413], ["Si", 0.7963, 0.7864, 0.4366], ["Si", 0.1294, 0.3849, 0.3932], ["Si", 0.38, 0.1164, 0.4008], ["Si", 0.1337, 0.8555, 0.3895], ["Si", 0.373, 0.6287, 0.3963], ["Si", 0.6256, 0.3747, 0.3996], ["Si", 0.877, 0.1223, 0.4009], ["Si", 0.6396, 0.881, 0.3949], ["Si", 0.8775, 0.617, 0.4003], ["Si", 0.9999, 0.2485, 0.3539], ["Si", 0.2513, 0.001, 0.3529], ["Si", 0.9947, 0.7417, 0.3507], ["Si", 0.2545, 0.5066, 0.3495], ["Si", 0.4988, 0.2497, 0.3538], ["Si", 0.7576, 0.0061, 0.3508], ["Si", 0.5048, 0.7535, 0.3531], ["Si", 0.7502, 0.4974, 0.3539], ["Si", 0.125, 0.125, 0.3071], ["Si", 0.375, 0.375, 0.3071], ["Si", 0.125, 0.625, 0.3071], ["Si", 0.375, 0.875, 0.3071], ["Si", 0.625, 0.125, 0.3071], ["Si", 0.875, 0.375, 0.3071], ["Si", 0.625, 0.625, 0.3071], ["Si", 0.875, 0.875, 0.3071], ["Si", 0.0, 0.0, 0.2633], ["Si", 0.25, 0.25, 0.2633], ["Si", 0.0, 0.5, 0.2633], ["Si", 0.25, 0.75, 0.2633], ["Si", 0.5, 0.0, 0.2633], ["Si", 0.75, 0.25, 0.2633], ["Si", 0.5, 0.5, 0.2633], ["Si", 0.75, 0.75, 0.2633], ["Si", 0.125, 0.375, 0.2194], ["Si", 0.375, 0.125, 0.2194], ["Si", 0.125, 0.875, 0.2194], ["Si", 0.375, 0.625, 0.2194], ["Si", 0.625, 0.375, 0.2194], ["Si", 0.875, 0.125, 0.2194], ["Si", 0.625, 0.875, 0.2194], ["Si", 0.875, 0.625, 0.2194], ["Si", 0.0, 0.25, 0.1755], ["Si", 0.25, 0.0, 0.1755], ["Si", 0.0, 0.75, 0.1755], ["Si", 0.25, 0.5, 0.1755], ["Si", 0.5, 0.25, 0.1755], ["Si", 0.75, 0.0, 0.1755], ["Si", 0.5, 0.75, 0.1755], ["Si", 0.75, 0.5, 0.1755], ["Si", 0.125, 0.125, 0.1316], ["Si", 0.375, 0.375, 0.1316], ["Si", 0.125, 0.625, 0.1316], ["Si", 0.375, 0.875, 0.1316], ["Si", 0.625, 0.125, 0.1316], ["Si", 0.875, 0.375, 0.1316], ["Si", 0.625, 0.625, 0.1316], ["Si", 0.875, 0.875, 0.1316], ["Si", 0.9974, 0.0019, 0.0869], ["Si", 0.2504, 0.2549, 0.0872], ["Si", 0.9971, 0.5005, 0.0893], ["Si", 0.2498, 0.7558, 0.0882], ["Si", 0.4933, 0.0036, 0.089], ["Si", 0.7509, 0.2519, 0.0869], ["Si", 0.4957, 0.5016, 0.0866], ["Si", 0.7525, 0.7499, 0.09], ["Si", 0.1276, 0.3884, 0.0448], ["Si", 0.3734, 0.1282, 0.0429], ["Si", 0.1259, 0.8789, 0.0433], ["Si", 0.3728, 0.6347, 0.0433], ["Si", 0.6271, 0.3801, 0.0433], ["Si", 0.8756, 0.1282, 0.0416], ["Si", 0.623, 0.875, 0.0508], ["Si", 0.8766, 0.6275, 0.0461], ["Si", 0.0163, 0.2535, 0.0006], ["Si", 0.2187, 0.0341, 0.9992], ["Si", 0.0417, 0.7097, 0.0057], ["Si", 0.2082, 0.5546, 0.0021], ["Si", 0.5317, 0.2233, 0.002], ["Si", 0.7295, 0.0023, 0.004], ["Si", 0.5195, 0.7475, 0.0021], ["Si", 0.727, 0.5348, 0.0008], ["O", 0.9409, 0.4014, 0.6424], ["O", 0.0588, 0.548, 0.7945], ["O", 0.4948, 0.2618, 0.5554], ["Al", 0.694, 0.9806, 0.615], ["O", 0.9818, 0.7998, 0.7779], ["Al", 0.8229, 0.0344, 0.6986], ["O", 0.3096, 0.8322, 0.8063], ["Al", 0.2873, 0.209, 0.6806], ["O", 0.3269, 0.187, 0.6027], ["O", 0.1485, 0.1696, 0.654], ["Al", 0.3147, 0.9387, 0.6969], ["O", 0.3996, 0.3645, 0.4581], ["Al", 0.7851, 0.4565, 0.7542], ["O", 0.7407, 0.7838, 0.486], ["O", 0.6086, 0.4503, 0.783], ["O", 0.5216, 0.5829, 0.484], ["O", 0.6065, 0.819, 0.8848], ["Al", 0.4472, 0.317, 0.6084], ["O", 0.2438, 0.5301, 0.9529], ["O", 0.9565, 0.5405, 0.8932], ["O", 0.5168, 0.2257, 0.7579], ["O", 0.9967, 0.7401, 0.9578], ["O", 0.7302, 0.058, 0.8929], ["O", 0.7588, 0.9155, 0.964], ["Al", 0.7227, 0.2013, 0.871], ["Al", 0.7281, 0.9071, 0.9078], ["Al", 0.3838, 0.9638, 0.8216], ["Al", 0.196, 0.105, 0.5018], ["Al", 0.949, 0.3257, 0.5928], ["Al", 0.3864, 0.7379, 0.7734], ["O", 0.3575, 0.5755, 0.7719], ["Ho", 0.9728, 0.9039, 0.837], ["Al", 0.3861, 0.84, 0.5154], ["Al", 0.3592, 0.1822, 0.7613], ["O", 0.8966, 0.3295, 0.7628], ["Ho", 0.6924, 0.7372, 0.823], ["O", 0.3977, 0.3233, 0.669], ["Al", 0.9334, 0.8091, 0.6176], ["Al", 0.5345, 0.3181, 0.8056], ["O", 0.1541, 0.9556, 0.7065], ["O", 0.8019, 0.2816, 0.4834], ["O", 0.8115, 0.3183, 0.8879], ["O", 0.5666, 0.259, 0.8599], ["O", 0.7729, 0.9087, 0.8104], ["O", 0.5386, 0.9959, 0.5976], ["Ho", 0.6094, 0.2454, 0.692], ["Al", 0.4542, 0.8199, 0.9047], ["O", 0.7759, 0.5484, 0.4973], ["O", 0.3791, 0.8065, 0.7214], ["O", 0.5866, 0.5307, 0.5608], ["Al", 0.152, 0.1859, 0.5943], ["Al", 0.1353, 0.1325, 0.8192], ["O", 0.7883, 0.4948, 0.9569], ["Al", 0.4583, 0.2761, 0.9022], ["Al", 0.8032, 0.8597, 0.5344], ["Al", 0.4111, 0.7244, 0.6723], ["O", 0.4957, 0.2669, 0.955], ["O", 0.79, 0.996, 0.5712], ["O", 0.0122, 0.4496, 0.4945], ["O", 0.946, 0.142, 0.6956], ["Al", 0.344, 0.4892, 0.6645], ["O", 0.4122, 0.7207, 0.5561], ["Al", 0.955, 0.7028, 0.9066], ["Al", 0.0447, 0.8512, 0.7293], ["O", 0.8142, 0.5988, 0.7836], ["Al", 0.6854, 0.4407, 0.5934], ["O", 0.7443, 0.5672, 0.6277], ["O", 0.9946, 0.0891, 0.7948], ["O", 0.9283, 0.8628, 0.4426], ["O", 0.7694, 0.8291, 0.6335], ["O", 0.7083, 0.0711, 0.6616], ["Al", 0.8801, 0.5452, 0.6582], ["Al", 0.4346, 0.8567, 0.5992], ["O", 0.3532, 0.1396, 0.5126], ["O", 0.3475, 0.8773, 0.6467], ["O", 0.8242, 0.3896, 0.5651], ["O", 0.4963, 0.9232, 0.4861], ["O", 0.1264, 0.0796, 0.5517], ["O", 0.2691, 0.7974, 0.4829], ["Al", 0.5133, 0.5544, 0.7526], ["O", 0.1169, 0.1435, 0.9945], ["Al", 0.1545, 0.3994, 0.5205], ["Al", 0.0483, 0.0351, 0.6691], ["O", 0.388, 0.4719, 0.6082], ["O", 0.2051, 0.4962, 0.8622], ["Al", 0.1298, 0.6226, 0.6735], ["O", 0.3817, 0.6865, 0.8928], ["Al", 0.4213, 0.5558, 0.5588], ["O", 0.9265, 0.9122, 0.6976], ["O", 0.1362, 0.6165, 0.4582], ["O", 0.5487, 0.701, 0.7757], ["Al", 0.9653, 0.6388, 0.7604], ["Al", 0.6785, 0.0307, 0.7947], ["Al", 0.3143, 0.5514, 0.9025], ["O", 0.1445, 0.2905, 0.8259], ["O", 0.5284, 0.7462, 0.6324], ["O", 0.3132, 0.444, 0.5303], ["O", 0.5279, 0.9924, 0.8009], ["O", 0.9157, 0.5326, 0.7144], ["O", 0.1055, 0.3414, 0.5713], ["O", 0.4713, 0.8251, 0.9621], ["O", 0.845, 0.8059, 0.8862], ["O", 0.9903, 0.6638, 0.6425], ["Al", 0.2602, 0.0473, 0.8985], ["Al", 0.8671, 0.1779, 0.7784], ["O", 0.7551, 0.0865, 0.7456], ["Al", 0.657, 0.6377, 0.5142], ["O", 0.3841, 0.9558, 0.8797], ["O", 0.2874, 0.0862, 0.7995], ["O", 0.631, 0.1134, 0.9961], ["O", 0.2541, 0.9969, 0.9514], ["Al", 0.2722, 0.3393, 0.8574], ["O", 0.3694, 0.3311, 0.8078], ["O", 0.9127, 0.9985, 0.5087], ["O", 0.9358, 0.8088, 0.5617], ["O", 0.7136, 0.3941, 0.7086], ["O", 0.3701, 0.0891, 0.7071], ["O", 0.9778, 0.3257, 0.9582], ["O", 0.3949, 0.4166, 0.8903], ["O", 0.1134, 0.0282, 0.463], ["O", 0.0617, 0.7303, 0.8645], ["O", 0.464, 0.5689, 0.6964], ["O", 0.1945, 0.2723, 0.4842], ["Al", 0.4242, 0.0921, 0.5642], ["O", 0.353, 0.9424, 0.5583], ["O", 0.7445, 0.1726, 0.8156], ["O", 0.313, 0.2023, 0.8901], ["O", 0.6202, 0.6379, 0.9923], ["O", 0.6064, 0.3321, 0.6252], ["O", 0.1806, 0.4686, 0.6908], ["O", 0.093, 0.6992, 0.7207], ["Al", 0.9613, 0.0237, 0.5668], ["Al", 0.8856, 0.4126, 0.922], ["Al", 0.8457, 0.4157, 0.5076], ["Ho", 0.2171, 0.4396, 0.7736], ["Al", 0.3964, 0.3011, 0.5126], ["O", 0.9684, 0.1702, 0.5974], ["O", 0.1288, 0.0337, 0.865], ["O", 0.6248, 0.1228, 0.4609], ["O", 0.2781, 0.6443, 0.6533], ["Al", 0.0685, 0.5733, 0.8504], ["O", 0.0159, 0.9514, 0.6214], ["Al", 0.6744, 0.7099, 0.6121], ["O", 0.6816, 0.752, 0.5576], ["O", 0.2311, 0.2621, 0.7332], ["Ho", 0.0148, 0.3274, 0.7025]]}, "structure_after_r2scan": {"lattice_angstrom": [[10.88, 0.0, 0.0], [0.0, 10.88, 0.0], [0.0, 0.0, 30.994]], "sites_fractional": [["Si", 0.9642, 0.0061, 0.4572], ["Si", 0.2741, 0.2835, 0.4334], ["Si", 0.0316, 0.5175, 0.4419], ["Si", 0.2244, 0.7309, 0.4381], ["Si", 0.5333, 0.0076, 0.4434], ["Si", 0.7264, 0.2261, 0.4413], ["Si", 0.4893, 0.4978, 0.4385], ["Si", 0.7978, 0.789, 0.4346], ["Si", 0.1286, 0.3843, 0.3928], ["Si", 0.3785, 0.1158, 0.4007], ["Si", 0.1318, 0.8535, 0.3869], ["Si", 0.3719, 0.6283, 0.3946], ["Si", 0.6243, 0.3737, 0.3976], ["Si", 0.8743, 0.1254, 0.3992], ["Si", 0.6377, 0.8804, 0.3943], ["Si", 0.8749, 0.6146, 0.4003], ["Si", 0.9995, 0.2486, 0.3531], ["Si", 0.2507, 0.0022, 0.3525], ["Si", 0.9907, 0.7381, 0.3501], ["Si", 0.2531, 0.5054, 0.3488], ["Si", 0.4967, 0.248, 0.3531], ["Si", 0.7563, 0.0052, 0.3504], ["Si", 0.5047, 0.7534, 0.3524], ["Si", 0.7495, 0.4968, 0.353], ["Si", 0.125, 0.125, 0.3071], ["Si", 0.375, 0.375, 0.3071], ["Si", 0.125, 0.625, 0.3071], ["Si", 0.375, 0.875, 0.3071], ["Si", 0.625, 0.125, 0.3071], ["Si", 0.875, 0.375, 0.3071], ["Si", 0.625, 0.625, 0.3071], ["Si", 0.875, 0.875, 0.3071], ["Si", 0.0, 0.0, 0.2633], ["Si", 0.25, 0.25, 0.2633], ["Si", 0.0, 0.5, 0.2633], ["Si", 0.25, 0.75, 0.2633], ["Si", 0.5, 0.0, 0.2633], ["Si", 0.75, 0.25, 0.2633], ["Si", 0.5, 0.5, 0.2633], ["Si", 0.75, 0.75, 0.2633], ["Si", 0.125, 0.375, 0.2194], ["Si", 0.375, 0.125, 0.2194], ["Si", 0.125, 0.875, 0.2194], ["Si", 0.375, 0.625, 0.2194], ["Si", 0.625, 0.375, 0.2194], ["Si", 0.875, 0.125, 0.2194], ["Si", 0.625, 0.875, 0.2194], ["Si", 0.875, 0.625, 0.2194], ["Si", 0.0, 0.25, 0.1755], ["Si", 0.25, 0.0, 0.1755], ["Si", 0.0, 0.75, 0.1755], ["Si", 0.25, 0.5, 0.1755], ["Si", 0.5, 0.25, 0.1755], ["Si", 0.75, 0.0, 0.1755], ["Si", 0.5, 0.75, 0.1755], ["Si", 0.75, 0.5, 0.1755], ["Si", 0.125, 0.125, 0.1316], ["Si", 0.375, 0.375, 0.1316], ["Si", 0.125, 0.625, 0.1316], ["Si", 0.375, 0.875, 0.1316], ["Si", 0.625, 0.125, 0.1316], ["Si", 0.875, 0.375, 0.1316], ["Si", 0.625, 0.625, 0.1316], ["Si", 0.875, 0.875, 0.1316], ["Si", 0.9965, 0.0008, 0.0863], ["Si", 0.2501, 0.2539, 0.0866], ["Si", 0.9976, 0.4992, 0.0883], ["Si", 0.2503, 0.754, 0.0872], ["Si", 0.4959, 0.9996, 0.0886], ["Si", 0.7522, 0.2506, 0.0865], ["Si", 0.496, 0.5009, 0.0862], ["Si", 0.7523, 0.7498, 0.0886], ["Si", 0.1271, 0.3859, 0.0429], ["Si", 0.371, 0.1209, 0.0433], ["Si", 0.1203, 0.8733, 0.0424], ["Si", 0.3702, 0.6294, 0.0415], ["Si", 0.6275, 0.3783, 0.0429], ["Si", 0.8746, 0.1255, 0.0401], ["Si", 0.6222, 0.8723, 0.0474], ["Si", 0.8746, 0.6239, 0.0442], ["Si", 0.018, 0.2467, 0.9995], ["Si", 0.2155, 0.0261, 0.9993], ["Si", 0.0373, 0.7053, 0.003], ["Si", 0.2042, 0.5524, 0.9997], ["Si", 0.5277, 0.2206, 0.0046], ["Si", 0.7252, 0.0054, 0.0013], ["Si", 0.5186, 0.7387, 0.0002], ["Si", 0.7269, 0.5287, 0.9981], ["O", 0.9255, 0.3991, 0.6445], ["O", 0.0613, 0.5374, 0.7908], ["O", 0.493, 0.2658, 0.5532], ["Al", 0.6905, 0.9928, 0.6138], ["O", 0.9702, 0.8014, 0.7777], ["Al", 0.8175, 0.0433, 0.6975], ["O", 0.3411, 0.8026, 0.8041], ["Al", 0.2773, 0.2113, 0.6888], ["O", 0.3186, 0.192, 0.5944], ["O", 0.1543, 0.1651, 0.6538], ["Al", 0.3089, 0.9371, 0.6989], ["O", 0.3992, 0.3647, 0.4561], ["Al", 0.7639, 0.4578, 0.7631], ["O", 0.7485, 0.7898, 0.4844], ["O", 0.6185, 0.4399, 0.7955], ["O", 0.5293, 0.5841, 0.4789], ["O", 0.5937, 0.8283, 0.8799], ["Al", 0.4365, 0.3147, 0.6075], ["O", 0.2355, 0.5306, 0.9492], ["O", 0.9578, 0.523, 0.8899], ["O", 0.5148, 0.2434, 0.7547], ["O", 0.9894, 0.7306, 0.9543], ["O", 0.7802, 0.0275, 0.8768], ["O", 0.75, 0.9277, 0.9579], ["Al", 0.7272, 0.1804, 0.8712], ["Al", 0.7252, 0.8943, 0.904], ["Al", 0.3644, 0.948, 0.8205], ["Al", 0.1954, 0.1034, 0.5007], ["Al", 0.9425, 0.3253, 0.5947], ["Al", 0.4009, 0.7094, 0.7669], ["O", 0.3752, 0.5459, 0.766], ["Ho", 0.9415, 0.9022, 0.8387], ["Al", 0.3845, 0.8395, 0.5139], ["Al", 0.3774, 0.1551, 0.7707], ["O", 0.8646, 0.3249, 0.7593], ["Ho", 0.6754, 0.7157, 0.8225], ["O", 0.3859, 0.3172, 0.6671], ["Al", 0.9277, 0.8175, 0.6197], ["Al", 0.5485, 0.2967, 0.8113], ["O", 0.1472, 0.9524, 0.7069], ["O", 0.7995, 0.2858, 0.4814], ["O", 0.8161, 0.3003, 0.8849], ["O", 0.5662, 0.2308, 0.8684], ["O", 0.7303, 0.8922, 0.8031], ["O", 0.5348, 0.0038, 0.5954], ["Ho", 0.5986, 0.2617, 0.6921], ["Al", 0.4462, 0.8063, 0.9029], ["O", 0.7771, 0.5503, 0.4962], ["O", 0.3736, 0.798, 0.7191], ["O", 0.5803, 0.531, 0.5584], ["Al", 0.1478, 0.184, 0.5943], ["Al", 0.1182, 0.1196, 0.8202], ["O", 0.7851, 0.485, 0.9532], ["Al", 0.4497, 0.2572, 0.9072], ["Al", 0.8002, 0.8667, 0.5336], ["Al", 0.4018, 0.7224, 0.6687], ["O", 0.4758, 0.2723, 0.9602], ["O", 0.7839, 0.0042, 0.5689], ["O", 0.011, 0.4491, 0.4925], ["O", 0.9432, 0.1493, 0.6948], ["Al", 0.3289, 0.4897, 0.6618], ["O", 0.4052, 0.7179, 0.5523], ["Al", 0.9471, 0.6849, 0.9039], ["Al", 0.033, 0.8519, 0.7294], ["O", 0.8157, 0.5973, 0.7875], ["Al", 0.678, 0.4444, 0.5931], ["O", 0.7373, 0.5719, 0.6265], ["O", 0.9708, 0.0886, 0.7967], ["O", 0.9293, 0.87, 0.4362], ["O", 0.7615, 0.8385, 0.6314], ["O", 0.7057, 0.0847, 0.6597], ["Al", 0.8709, 0.5484, 0.6591], ["Al", 0.4283, 0.8692, 0.5996], ["O", 0.3548, 0.1384, 0.508], ["O", 0.342, 0.8857, 0.6466], ["O", 0.8187, 0.3902, 0.5652], ["O", 0.4953, 0.9221, 0.484], ["O", 0.1224, 0.0798, 0.5497], ["O", 0.2678, 0.8062, 0.4793], ["Al", 0.5335, 0.5264, 0.7441], ["O", 0.1212, 0.1403, 0.9898], ["Al", 0.15, 0.3985, 0.5208], ["Al", 0.0466, 0.0395, 0.6705], ["O", 0.3766, 0.4689, 0.6059], ["O", 0.2095, 0.4864, 0.8565], ["Al", 0.1209, 0.6263, 0.6715], ["O", 0.3938, 0.6651, 0.8879], ["Al", 0.414, 0.5563, 0.559], ["O", 0.9189, 0.918, 0.6962], ["O", 0.1327, 0.6211, 0.4562], ["O", 0.563, 0.6784, 0.7655], ["Al", 0.9614, 0.6359, 0.761], ["Al", 0.6525, 0.0263, 0.7906], ["Al", 0.3153, 0.5372, 0.9005], ["O", 0.1401, 0.2756, 0.8283], ["O", 0.52, 0.7518, 0.6284], ["O", 0.308, 0.4472, 0.5274], ["O", 0.4896, 0.0331, 0.7952], ["O", 0.9044, 0.5314, 0.7145], ["O", 0.0971, 0.3431, 0.5707], ["O", 0.468, 0.8117, 0.959], ["O", 0.8263, 0.7778, 0.8824], ["O", 0.9789, 0.6675, 0.6411], ["Al", 0.2436, 0.0273, 0.8995], ["Al", 0.845, 0.176, 0.7791], ["O", 0.7421, 0.0829, 0.7446], ["Al", 0.6558, 0.6353, 0.5141], ["O", 0.3638, 0.9359, 0.8774], ["O", 0.2595, 0.0618, 0.7969], ["O", 0.6285, 0.1165, 0.9896], ["O", 0.2455, 0.9761, 0.9518], ["Al", 0.2685, 0.3149, 0.8606], ["O", 0.3744, 0.2921, 0.8122], ["O", 0.9091, 0.9985, 0.5058], ["O", 0.9353, 0.8287, 0.5628], ["O", 0.6583, 0.4455, 0.7169], ["O", 0.3629, 0.0874, 0.7119], ["O", 0.9772, 0.3135, 0.9559], ["O", 0.3868, 0.3956, 0.8908], ["O", 0.111, 0.0357, 0.4596], ["O", 0.0479, 0.7209, 0.8605], ["O", 0.4517, 0.5697, 0.689], ["O", 0.1951, 0.2739, 0.4834], ["Al", 0.4223, 0.0961, 0.5608], ["O", 0.3517, 0.9449, 0.5558], ["O", 0.71, 0.1757, 0.8126], ["O", 0.3063, 0.1795, 0.8922], ["O", 0.6216, 0.6331, 0.9872], ["O", 0.5967, 0.3386, 0.6248], ["O", 0.1684, 0.4695, 0.6834], ["O", 0.0806, 0.7004, 0.719], ["Al", 0.9605, 0.0191, 0.5668], ["Al", 0.8849, 0.3985, 0.9205], ["Al", 0.8431, 0.4165, 0.5081], ["Ho", 0.2282, 0.4242, 0.7809], ["Al", 0.39, 0.3026, 0.5118], ["O", 0.9671, 0.1698, 0.5963], ["O", 0.111, 0.0168, 0.8649], ["O", 0.625, 0.1226, 0.4586], ["O", 0.2657, 0.6498, 0.6486], ["Al", 0.0677, 0.5635, 0.8478], ["O", 0.0155, 0.9563, 0.6223], ["Al", 0.669, 0.7164, 0.6111], ["O", 0.6835, 0.7511, 0.5558], ["O", 0.2091, 0.2696, 0.7358], ["Ho", 0.0103, 0.3366, 0.7063]]}, "definitions": "The barrier for holes is the channel's valence edge less the insulator's, and that for electrons is the insulator's conduction edge less the channel's. By our own rule, the glass's valence edge passes over one filled level for every 20 anions, which in oxides usually puts it 0.2 to 0.7 eV under the highest, and with nitrogen can put it further. Its conduction edge passes over up to as many empty levels that are spread over fewer than ten atoms.", "run_times": ["r²SCAN and HSE06 on the channel's crystal in our DFT code (8 atoms): 26 s on 16 vCPUs (Intel Xeon).", "melt, quench and vibrations of the glass with PET-MAD, 6 runs (120 atoms): 2,425 to 4,408 s each on 4 vCPUs (AMD EPYC).", "r²SCAN relaxation of the glass in our DFT code, 6 runs (120 atoms): 76 to 588 s each on 16 vCPUs (AMD EPYC, Intel Xeon).", "levels of the glass in our DFT code, once with HSE06 and twice with dielectric-dependent PBE0, 6 runs (120 atoms): 117 to 457 s each on 16 vCPUs (AMD EPYC, Intel Xeon).", "melt and quench of the insulator on the channel with PET-MAD, 10 runs (234 atoms): 1,118 to 1,549 s each on 16 vCPUs (AMD EPYC).", "r²SCAN relaxation of the stack in our DFT code, 10 runs (234 atoms): 147 to 346 s each on 16 vCPUs (Intel Xeon)."]}